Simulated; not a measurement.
{"formula": "Ru5Al4Si", "space_group": "P4/mmm", "property": "relaxed structure and formation energy", "method": {"name": "r²SCAN", "program": "dft", "known_error": "On alloys and other crystals with few anions or none in our tests, it missed measured formation enthalpies by 0.05 eV per atom and volumes by 1.5% on average. Its competing phases and elements may have used any of our builds. Put on one zero, their energies agreed within 0.13 meV per atom in nine of ten, but about one magnetic run in fifty ended in another state."}, "notes": ["A learned potential took the relaxation's first steps, and DFT finished it. No distortion of lower symmetry was looked for, except any that an order of spins or orbitals brings, so the crystal may be unstable against one.", "The hull is built from a list of measured and predicted phases of these elements, in the same method. Most of those were relaxed by a learned potential and then loosely by DFT, which in a few left the potential's cell as it was.", "In our tests the cohesive energies of 22 transition metals missed by 0.4 eV per atom on average, and a compound carries its elements' errors in proportion.", "The states at the Fermi level are averaged over about 0.1 eV.", "A label such as Ru1 counts that element's sites, in the structure's order.", "The formation energy is relative to hcp Ru, fcc Al and diamond Si.", "Our list of phases has no other structure of this formula, so none was compared."], "values": {"formation_energy_eV_per_atom": -0.733, "energy_above_hull_meV_per_atom": 13, "cohesive_energy_eV_per_atom": 5.78, "band_gap_eV": 0.0, "states_at_fermi_level_per_eV_per_atom": 0.66, "unenhanced_sommerfeld_coefficient_mJ_per_K2_per_mol_of_atoms": 1.55, "density_g_per_cm3": 8.17, "volume_Å3_per_atom": 13.04, "magnetic_order": "none", "dimensions_of_bonding": 3, "is_polar": false, "nearest_neighbours_Å": {"Ru–Si": 2.51, "Ru–Al": 2.56}, "neighbours": {"Ru1": "8 Al at 2.57 Å and 6 Ru (4 at 2.96 and 2 at 3.01 Å)", "Ru2": "8 Al (4 at 2.56 and 4 at 2.58 Å) and 6 Ru (4 at 2.96, 1 at 3.01 and 1 at 3.04 Å)", "Ru3": "4 Si at 2.51 Å, 4 Al at 2.62 Å and 6 Ru (1 at 2.78, 4 at 2.96 and 1 at 3.04 Å)", "Al1": "8 Ru (4 at 2.57 and 4 at 2.58 Å) and 6 Al (4 at 2.96, 1 at 2.98 and 1 at 2.99 Å)", "Al2": "8 Ru (4 at 2.56 and 4 at 2.62 Å), 5 Al (4 at 2.96 and 1 at 2.98 Å) and 1 Si at 2.97 Å", "Si": "8 Ru at 2.51 Å, 4 Si at 2.96 Å and 2 Al at 2.97 Å"}, "lowest_mixture_of_other_formulas": [{"formula": "Ru6Al5Si", "space_group": "Cmmm", "share_of_atoms": 0.6, "formation_energy_eV_per_atom": -0.743, "structure_is_from": "Alexandria"}, {"formula": "Ru4Al3Si", "space_group": "R-3m", "share_of_atoms": 0.4, "formation_energy_eV_per_atom": -0.753, "structure_is_by_analogy": true}], "energy_above_that_mixture_meV_per_atom": 13}, "structure": {"cell": {"a": 2.96, "c": 14.882}, "sites": [["Ru", "1a", 0, 0, 0], ["Ru", "2g", 0, 0, 0.202], ["Ru", "2g", 0, 0, 0.4065], ["Al", "2h", 0.5, 0.5, 0.1004], ["Al", "2h", 0.5, 0.5, 0.3006], ["Si", "1d", 0.5, 0.5, 0.5]], "relaxed_in": "r²SCAN", "before_relaxation": {"source": "a calculated one from the Alexandria database", "space_group": "P4/mmm", "cell": {"a": 2.985, "c": 14.983}, "sites": [["Ru", "1a", 0, 0, 0], ["Ru", "2g", 0, 0, 0.2019], ["Ru", "2g", 0, 0, 0.4065], ["Al", "2h", 0.5, 0.5, 0.1011], ["Al", "2h", 0.5, 0.5, 0.301], ["Si", "1d", 0.5, 0.5, 0.5]]}}, "notes_on_the_results": {"notes": ["The relaxed crystal is itself among the listed phases, one from Alexandria.", "No lower state came from starting with parallel or opposed spins."]}, "run_times": {"relaxation_and_ground_state": ["The learned potential PET-MAD, first guess at the structure, which DFT may not use (10 atoms): 10 s on 4 vCPUs (AMD EPYC).", "r²SCAN single point, 7 runs (10 atoms): from 8 s (288 k-points, light settings) to 19 s (676 k-points) on 4 vCPUs (AMD EPYC), summing to 1.8 min.", "r²SCAN single point, 4 runs (20 atoms, 144 k-points, spin-polarised, light settings): 10 to 13 s each on 16 vCPUs (AMD EPYC), summing to 47 s.", "r²SCAN relaxation (10 atoms, 324 k-points, 4 steps): 8 s on 16 vCPUs (AMD EPYC).", "r²SCAN single point with band energies (10 atoms, 507 k-points, bands at 169 k-points): 7 s on 16 vCPUs (AMD EPYC).", "Together these used 24 vCPU-minutes."]}}